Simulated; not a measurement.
{"material": "amorphous Hf₀.₇Ta₀.₃O₂.₁₅ on GaN", "family": "amorphous insulators on GaN and silicon carbide", "design": {"channel": "GaN", "host": "Hf", "guest": "Ta", "share": 0.3, "nitrogen": 0}, "what": "one cell of amorphous Hf₀.₇Ta₀.₃O₂.₁₅", "formula": "Hf23Ta10O71", "method": "Quenched from the melt with the learned potential PET-MAD, which also gave the vibrations, and relaxed with its cell in r²SCAN (our DFT code). The gap with vibrations is from one snapshot, so its difference from the gap at rest is noisy. A gap is at Γ. It passes over one filled level for every 20 anions, and up to as many empty ones that are spread over fewer than ten atoms. The optical permittivity is from r²SCAN in VASP.", "check_against_measurements": {"summary": "Barriers for holes were compared with 18 photoemission values from three groups, mostly of simple oxides on GaN. A change of insulator within one group's values was 0.63 eV off, against 1.03 eV for predicting no change, but among the metal oxides alone it was hardly better than predicting no change. Barriers for electrons failed the same check (1.6 eV off, no better than no change), and oxynitrides, the interface's own dipole and the other properties are unchecked.", "properties": {"barrier for holes": {"bar": "missed, with an error in a change of 0.63 eV, where 0.5 was allowed and predicting no change gives 1.03", "least_change_taken_as_resolved": "0.65 eV"}}, "failed": {"barrier for electrons": "an error in a change of 1.63 eV, against a bar of 0.50 and 1.60 for predicting no change"}}, "known_limit": "Against 12 measured cases on GaN and SiC, ten of this method's conduction edges were within about 0.8 eV, as often high as low. MgO's was about 3 eV too low, and that of an oxide of Al and Ti 1.5 eV too high. So a change in the barrier for electrons between insulators was no better than predicting none.", "caveats": ["By our own rule, a cell is partly crystallised if its cations' strongest Bragg peak is over half a perfect crystal's. Glassy ones have 0.15 to 0.4 of it, and some lie between.", "The hybrid's gaps of these glasses can miss those of real films by about 2 eV either way. Silica's is 9.9 eV against a measured 8.9 (Afanas'ev and Stesmans, 2000), and MgO's barriers on GaN are 2.3 eV for holes and 0.1 for electrons, against a measured 1.2 and 2.8 (Supardan and colleagues, 2019)."], "quench_ps": 13.8, "partly_crystallised": false, "density_g_cm3": 8.613, "optical_permittivity_zz": 4.187, "gap_ev": {"r2scan": 4.216, "hse06": 5.328, "dielectric_dependent_pbe0": 5.992, "dielectric_dependent_pbe0_with_vibrations": 5.441}, "cations": {"Hf": {"anions_around": 6.304, "median_bond_angstrom": 2.097}, "Ta": {"anions_around": 6.6, "median_bond_angstrom": 2.014}}, "largest_force_left_ev_angstrom": 0.042, "structure_from_learned_potential": {"lattice_angstrom": [[11.096, 0.0, 0.0], [0.0, 11.096, 0.0], [0.0, 0.0, 11.096]], "sites_fractional": [["O", 0.2018, 0.9598, 0.5778], ["O", 0.3481, 0.131, 0.607], ["Hf", 0.4257, 0.2693, 0.7211], ["O", 0.5406, 0.763, 0.3651], ["Hf", 0.1987, 0.1349, 0.4907], ["O", 0.1764, 0.3081, 0.4495], ["O", 0.2279, 0.8993, 0.3226], ["O", 0.7781, 0.3192, 0.9931], ["O", 0.5794, 0.9359, 0.2017], ["O", 0.7678, 0.5134, 0.5618], ["O", 0.511, 0.6572, 0.7568], ["O", 0.214, 0.3383, 0.1423], ["Hf", 0.8413, 0.4692, 0.385], ["O", 0.9805, 0.3517, 0.0517], ["O", 0.2416, 0.7034, 0.9611], ["Hf", 0.393, 0.0542, 0.9957], ["Hf", 0.219, 0.7708, 0.1176], ["O", 0.6889, 0.35, 0.4383], ["Ta", 0.1027, 0.8439, 0.4698], ["O", 0.0178, 0.1587, 0.1548], ["Hf", 0.808, 0.7431, 0.9354], ["O", 0.5639, 0.2835, 0.856], ["Hf", 0.0218, 0.9456, 0.9249], ["Hf", 0.5535, 0.8309, 0.7927], ["O", 0.4104, 0.9116, 0.8725], ["Ta", 0.2733, 0.3397, 0.3134], ["O", 0.8626, 0.9022, 0.016], ["O", 0.648, 0.6338, 0.9617], ["O", 0.3151, 0.3949, 0.6623], ["O", 0.5848, 0.5399, 0.2791], ["O", 0.4357, 0.2315, 0.0445], ["O", 0.7715, 0.7601, 0.7549], ["O", 0.7805, 0.1186, 0.082], ["Hf", 0.8753, 0.6492, 0.6194], ["O", 0.0807, 0.4979, 0.9261], ["O", 0.6471, 0.9594, 0.6986], ["Ta", 0.3825, 0.5521, 0.6742], ["Hf", 0.708, 0.5705, 0.133], ["O", 0.9863, 0.8069, 0.6051], ["O", 0.0392, 0.1314, 0.8989], ["O", 0.5812, 0.0658, 0.0001], ["Hf", 0.3655, 0.3951, 0.0331], ["Hf", 0.812, 0.9153, 0.6324], ["O", 0.9488, 0.573, 0.7671], ["Hf", 0.5469, 0.0403, 0.5563], ["O", 0.8552, 0.5749, 0.0141], ["O", 0.7944, 0.6244, 0.3049], ["Hf", 0.5745, 0.3574, 0.3006], ["O", 0.421, 0.5893, 0.5169], ["O", 0.4253, 0.3141, 0.3909], ["O", 0.9019, 0.9991, 0.782], ["O", 0.7229, 0.7595, 0.1411], ["Ta", 0.9141, 0.4472, 0.8955], ["Hf", 0.1215, 0.6457, 0.8437], ["O", 0.1739, 0.9313, 0.8185], ["O", 0.9718, 0.3156, 0.8079], ["O", 0.2418, 0.6367, 0.7098], ["O", 0.9967, 0.7871, 0.3572], ["O", 0.1001, 0.9104, 0.0883], ["Ta", 0.8676, 0.2575, 0.1491], ["O", 0.7764, 0.41, 0.2103], ["O", 0.9973, 0.4443, 0.3054], ["O", 0.8056, 0.945, 0.2618], ["Ta", 0.3024, 0.9856, 0.7239], ["Hf", 0.4213, 0.5978, 0.3361], ["O", 0.6547, 0.8638, 0.9427], ["O", 0.4017, 0.4869, 0.8796], ["O", 0.1903, 0.7073, 0.4668], ["O", 0.2597, 0.156, 0.3067], ["O", 0.451, 0.0151, 0.4123], ["Hf", 0.585, 0.497, 0.8652], ["O", 0.7529, 0.4486, 0.7976], ["Hf", 0.8688, 0.0604, 0.3873], ["Hf", 0.0857, 0.5985, 0.3441], ["O", 0.438, 0.9056, 0.6494], ["Hf", 0.1582, 0.0363, 0.2134], ["O", 0.3538, 0.1239, 0.8245], ["Hf", 0.4256, 0.8915, 0.2912], ["O", 0.6185, 0.2307, 0.1893], ["O", 0.2222, 0.1167, 0.0513], ["O", 0.0584, 0.041, 0.3833], ["Ta", 0.1211, 0.2512, 0.0037], ["O", 0.5362, 0.4344, 0.6871], ["O", 0.5744, 0.4274, 0.0439], ["Ta", 0.6236, 0.2385, 0.0157], ["O", 0.3631, 0.7198, 0.2214], ["O", 0.9921, 0.7688, 0.887], ["O", 0.7085, 0.0016, 0.4763], ["O", 0.3402, 0.9436, 0.1309], ["O", 0.5658, 0.2113, 0.6151], ["O", 0.1088, 0.6549, 0.1786], ["O", 0.9674, 0.5754, 0.4862], ["Hf", 0.6952, 0.36, 0.6283], ["O", 0.0988, 0.1738, 0.6404], ["O", 0.9142, 0.0489, 0.564], ["Hf", 0.7208, 0.7913, 0.3355], ["O", 0.8555, 0.2209, 0.3203], ["O", 0.2421, 0.3164, 0.9132], ["O", 0.7736, 0.7753, 0.5116], ["Ta", 0.706, 0.9523, 0.0898], ["O", 0.4022, 0.4425, 0.2094], ["O", 0.8206, 0.2367, 0.6581], ["Ta", 0.9571, 0.1593, 0.7243], ["O", 0.2492, 0.5123, 0.3521]]}, "structure_after_r2scan": {"lattice_angstrom": [[11.037, -0.035, -0.085], [-0.035, 11.351, -0.002], [-0.085, -0.002, 10.851]], "sites_fractional": [["O", 0.1912, 0.9615, 0.5724], ["O", 0.3461, 0.124, 0.6064], ["Hf", 0.4159, 0.2659, 0.7202], ["O", 0.5698, 0.7711, 0.3319], ["Hf", 0.1916, 0.143, 0.4893], ["O", 0.1935, 0.3124, 0.4467], ["O", 0.1735, 0.8925, 0.317], ["O", 0.7836, 0.327, 0.9839], ["O", 0.5394, 0.9622, 0.138], ["O", 0.7661, 0.5088, 0.5641], ["O", 0.5136, 0.6526, 0.7583], ["O", 0.2234, 0.333, 0.1331], ["Hf", 0.8426, 0.4675, 0.3916], ["O", 0.9866, 0.3555, 0.06], ["O", 0.2228, 0.7056, 0.9923], ["Hf", 0.4022, 0.0455, 0.0112], ["Hf", 0.1919, 0.7776, 0.1514], ["O", 0.692, 0.346, 0.4339], ["Ta", 0.0862, 0.8585, 0.4753], ["O", 0.0212, 0.1613, 0.1379], ["Hf", 0.8064, 0.7422, 0.9459], ["O", 0.5453, 0.297, 0.8591], ["Hf", 0.023, 0.938, 0.9163], ["Hf", 0.5523, 0.8261, 0.7911], ["O", 0.4099, 0.9083, 0.8763], ["Ta", 0.2907, 0.3295, 0.3065], ["O", 0.8565, 0.9092, 0.0043], ["O", 0.6511, 0.6285, 0.9689], ["O", 0.3143, 0.397, 0.657], ["O", 0.5947, 0.5375, 0.2838], ["O", 0.4508, 0.22, 0.0621], ["O", 0.7644, 0.7587, 0.7613], ["O", 0.7941, 0.1246, 0.0499], ["Hf", 0.8637, 0.6484, 0.627], ["O", 0.0898, 0.4923, 0.9299], ["O", 0.6439, 0.9547, 0.6992], ["Ta", 0.3821, 0.5502, 0.6764], ["Hf", 0.7181, 0.5706, 0.1386], ["O", 0.974, 0.8078, 0.613], ["O", 0.0545, 0.1174, 0.8882], ["O", 0.5962, 0.0771, 0.9584], ["Hf", 0.3769, 0.3804, 0.0258], ["Hf", 0.8095, 0.9131, 0.63], ["O", 0.9505, 0.5685, 0.7716], ["Hf", 0.5457, 0.0384, 0.5583], ["O", 0.863, 0.5705, 0.0161], ["O", 0.8109, 0.6216, 0.3065], ["Hf", 0.5864, 0.3567, 0.281], ["O", 0.4221, 0.6006, 0.5167], ["O", 0.4454, 0.299, 0.3779], ["O", 0.8974, 0.9992, 0.782], ["O", 0.7455, 0.7533, 0.1387], ["Ta", 0.9165, 0.4466, 0.9002], ["Hf", 0.1233, 0.6435, 0.8564], ["O", 0.1745, 0.9162, 0.812], ["O", 0.9907, 0.3052, 0.8327], ["O", 0.2443, 0.6338, 0.7196], ["O", 0.9263, 0.8745, 0.383], ["O", 0.0838, 0.9145, 0.0895], ["Ta", 0.8692, 0.2571, 0.1462], ["O", 0.7823, 0.4112, 0.2126], ["O", 0.0016, 0.4266, 0.3274], ["O", 0.7621, 0.9649, 0.2422], ["Ta", 0.3062, 0.9818, 0.7295], ["Hf", 0.4304, 0.5971, 0.3343], ["O", 0.6469, 0.8561, 0.9451], ["O", 0.4013, 0.492, 0.8823], ["O", 0.1584, 0.7168, 0.4732], ["O", 0.2673, 0.1542, 0.3054], ["O", 0.4548, 0.0002, 0.4072], ["Hf", 0.5861, 0.4987, 0.8655], ["O", 0.7527, 0.4491, 0.7975], ["Hf", 0.8683, 0.0529, 0.3851], ["Hf", 0.1002, 0.5685, 0.3689], ["O", 0.4329, 0.9014, 0.6464], ["Hf", 0.1534, 0.0453, 0.2056], ["O", 0.3635, 0.1147, 0.8287], ["Hf", 0.447, 0.8888, 0.2738], ["O", 0.6558, 0.2272, 0.1803], ["O", 0.228, 0.118, 0.0433], ["O", 0.0573, 0.0715, 0.3797], ["Ta", 0.1202, 0.2526, 0.9866], ["O", 0.5347, 0.4343, 0.6828], ["O", 0.5799, 0.4203, 0.0495], ["Ta", 0.6335, 0.2379, 0.0039], ["O", 0.3502, 0.7284, 0.2466], ["O", 0.9886, 0.7626, 0.8932], ["O", 0.7092, 0.0018, 0.4802], ["O", 0.3149, 0.9415, 0.1435], ["O", 0.5633, 0.2079, 0.6198], ["O", 0.0811, 0.6644, 0.2236], ["O", 0.9653, 0.5814, 0.4933], ["Hf", 0.6906, 0.3569, 0.6267], ["O", 0.0967, 0.1845, 0.6395], ["O", 0.9137, 0.0536, 0.5677], ["Hf", 0.7552, 0.7905, 0.3317], ["O", 0.8614, 0.2112, 0.3133], ["O", 0.2551, 0.3052, 0.8993], ["O", 0.7581, 0.7653, 0.5205], ["Ta", 0.7079, 0.9717, 0.0697], ["O", 0.4104, 0.4398, 0.2059], ["O", 0.8213, 0.2436, 0.674], ["Ta", 0.9575, 0.1568, 0.7265], ["O", 0.268, 0.504, 0.3549]]}, "run_times": ["r²SCAN and HSE06 on the channel's crystal in our DFT code (4 atoms): 11 s on 16 vCPUs (Intel Xeon).", "melt, quench and vibrations of the glass with PET-MAD, 6 runs (104 atoms): 1,465 to 3,469 s each on 4 vCPUs (AMD EPYC, Intel Xeon).", "r²SCAN relaxation of the glass in our DFT code, 6 runs (104 atoms): 164 to 480 s each on 16 vCPUs (AMD EPYC).", "levels of the glass in our DFT code, once with HSE06 and twice with dielectric-dependent PBE0, 6 runs (104 atoms): 425 to 805 s each on 16 vCPUs (AMD EPYC, Intel Xeon).", "melt and quench of the insulator on the channel with PET-MAD, 10 runs (281 atoms): 638 to 2,534 s each on 16 vCPUs (AMD EPYC, Intel Xeon).", "r²SCAN relaxation of the stack in our DFT code, 10 runs (371 atoms): 444 to 1,851 s each on 16 vCPUs (AMD EPYC, Intel Xeon)."]}